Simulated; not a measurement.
{"formula": "Ca3Ni3Zn", "space_group": "Cmcm", "property": "relaxed structure and formation energy", "method": {"name": "r²SCAN", "program": "dft", "known_error": "On alloys and other crystals with few anions or none in our tests, it missed measured formation enthalpies by 0.05 eV per atom and volumes by 1.5% on average. Its competing phases and elements may have used any of our builds. Put on one zero, their energies agreed within 0.13 meV per atom in nine of ten, but about one magnetic run in fifty ended in another state."}, "notes": ["A learned potential took the relaxation's first steps, and DFT finished it. No distortion of lower symmetry was looked for, except any that an order of spins or orbitals brings, so the crystal may be unstable against one.", "The hull is built from a list of measured and predicted phases of these elements, in the same method. Most of those were relaxed by a learned potential and then loosely by DFT, which in a few left the potential's cell as it was.", "In our tests the cohesive energies of 22 transition metals missed by 0.4 eV per atom on average, and a compound carries its elements' errors in proportion.", "The states at the Fermi level are averaged over about 0.1 eV.", "A label such as Ca1 counts that element's sites, in the structure's order.", "The formation energy is relative to fcc Ca, ferromagnetic fcc Ni and hcp Zn.", "Our list of phases has no other structure of this formula, so none was compared."], "values": {"formation_energy_eV_per_atom": -0.171, "energy_above_hull_meV_per_atom": 5, "cohesive_energy_eV_per_atom": 3.27, "band_gap_eV": 0.0, "states_at_fermi_level_per_eV_per_atom": 0.51, "unenhanced_sommerfeld_coefficient_mJ_per_K2_per_mol_of_atoms": 1.21, "density_g_per_cm3": 4.36, "volume_Å3_per_atom": 19.67, "magnetic_order": "none", "dimensions_of_bonding": 3, "is_polar": false, "nearest_neighbours_Å": {"Ni–Ni": 2.38, "Ni–Zn": 2.45, "Ca–Ni": 2.81}, "neighbours": {"Ca1": "7 Ni (2 at 2.81, 4 at 3.07 and 1 at 3.26 Å), 2 Zn at 3.21 Å and 6 Ca (2 at 3.49 and 4 at 3.55 Å)", "Ca2": "6 Ni at 2.93 to 3.02 Å, 3 Zn (1 at 3.17 and 2 at 3.38 Å) and 6 Ca at 3.46 to 3.71 Å", "Ni1": "2 Ni at 2.38 Å (125° apart) and 7 Ca (2 at 2.81, 4 at 2.99 and 1 at 3.26 Å)", "Ni2": "2 Ni at 2.38 and 2.59 Å, 2 Zn at 2.45 Å and 6 Ca at 2.93 to 3.07 Å", "Zn": "4 Ni at 2.45 Å and 8 Ca (2 at 3.17, 2 at 3.21 and 4 at 3.38 Å) [icosahedron]"}, "lowest_mixture_of_other_formulas": [{"formula": "Ca2Ni2Zn", "space_group": "Immm", "share_of_atoms": 0.714, "formation_energy_eV_per_atom": -0.2, "structure_is_from": "OQMD"}, {"formula": "CaNi", "space_group": "R-3m", "share_of_atoms": 0.286, "formation_energy_eV_per_atom": -0.114, "structure_is_from": "Alexandria"}], "energy_above_that_mixture_meV_per_atom": 5}, "structure": {"cell": {"a": 4.164, "b": 10.297, "c": 12.848}, "sites": [["Ca", "4c", 0, 0.0091, 0.25], ["Ca", "8f", 0, 0.2778, 0.6055], ["Ni", "4c", 0, 0.3261, 0.25], ["Ni", "8f", 0, 0.4334, 0.0856], ["Zn", "4a", 0, 0, 0]], "relaxed_in": "r²SCAN", "before_relaxation": {"source": "a calculated one from the Alexandria database", "space_group": "Cmcm", "cell": {"a": 4.199, "b": 10.347, "c": 12.985}, "sites": [["Ca", "4c", 0, 0.0068, 0.25], ["Ca", "8f", 0, 0.2799, 0.6054], ["Ni", "4c", 0, 0.3193, 0.25], ["Ni", "8f", 0, 0.4319, 0.0866], ["Zn", "4a", 0, 0, 0]]}}, "notes_on_the_results": {"notes": ["The relaxed crystal is itself among the listed phases, one from Alexandria.", "No lower state came from starting with parallel or opposed spins."]}, "run_times": {"relaxation_and_ground_state": ["The learned potential PET-OMat, first guess at the structure, which DFT may not use (14 atoms): 11 s on 4 vCPUs (AMD EPYC).", "r²SCAN single point, 10 runs: from 11 s (14 atoms, 180 k-points, light settings) to 78 s (14 atoms, 180 k-points, spin-polarised, light settings) on 4 vCPUs, summing to 7.2 min.", "r²SCAN single point (28 atoms, 90 k-points, spin-polarised, light settings): 28 s on 16 vCPUs (AMD EPYC).", "r²SCAN relaxation (14 atoms, 180 k-points, 4 steps): 34 s on 4 vCPUs (Intel Xeon 6975P-C).", "r²SCAN single point with band energies (14 atoms, 160 k-points, bands at 147 k-points): 40 s on 4 vCPUs (Intel Xeon 6975P-C).", "Together these used 42 vCPU-minutes."]}}